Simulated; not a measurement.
{"formula": "CoMnFeO4", "space_group": "P4_122", "property": "electric field gradients and quadrupole couplings", "method": {"name": "r²SCAN+U (U = 2.3 eV on Co, 1.7 eV on Mn and 2.5 eV on Fe)", "program": "dft", "known_error": "In our tests on 74 crystals, none a known magnet or with a U, 83 quadrupole couplings lay typically 10% from the measured ones, but small ones can be far off, and in four salts with nearly degenerate d orbitals Fe's Mössbauer splittings were mostly 1.6 to 3 times too large."}, "notes": ["The gradients are for atoms at rest. Vzz is the tensor's principal value of largest size. A coupling is the size of eQVzz/h, for the isotope's tabulated quadrupole moment Q (Stone, IAEA, INDC(NDS)-0833, 2021). A site's number counts its element's sites in the structure's order.", "The gradients are those of the magnetic state, whose order, uneven filling of the orbitals or slight distortion can give a site a gradient or an asymmetry that the structure's symmetry forbids. Where it makes a site's atoms differ, the largest is given. An NQR line leaves out the hyperfine field of that order, which would split it.", "The remaining notes are on the crystal's structure and ground state.", "In our tests on oxides, the gap in r²SCAN with a U missed measured ones by 0.5 eV on average, and was about as often too wide as too narrow.", "r²SCAN+U can choose the wrong magnetic order, or give one to a crystal that really has none."], "caution": "Some of these results are doubtful; see the notes after them.", "structure": {"cell": {"a": 5.856, "c": 8.82}, "sites": [["Co", "4c", 0.2462, 0.2462, 0.375], ["Mn", "4a", 0, 0.2524, 0], ["Fe", "4b", 0.5, 0.2493, 0], ["O", "8d", 0.0285, 0.2443, 0.7516], ["O", "8d", 0.2453, 0.4825, 0.9873]], "relaxed_in": "r²SCAN+U (U = 2.3 eV on Co, 1.7 eV on Mn and 2.5 eV on Fe)", "starting_structure": "a calculated one from the Open Quantum Materials Database"}, "values": {"sites": {"Co": {"Vzz_1e21_V_per_m2": -2.15, "asymmetry": 0.68, "Vzz_axis": "at 37° to its shortest bond (to O)", "isotope": "59Co", "quadrupole_coupling_size_MHz": 21.9, "highest_NQR_line_MHz": 4.46}, "Mn": {"Vzz_1e21_V_per_m2": -4.24, "asymmetry": 0.32, "isotope": "55Mn", "quadrupole_coupling_size_MHz": 33.9, "highest_NQR_line_MHz": 9.96}, "Fe": {"Vzz_1e21_V_per_m2": 4.81, "asymmetry": 0.73}, "O1": {"Vzz_1e21_V_per_m2": -3.68, "asymmetry": 0.81, "isotope": "17O", "quadrupole_coupling_size_MHz": 2.28, "highest_NQR_line_MHz": 0.622}, "O2": {"Vzz_1e21_V_per_m2": -2.55, "asymmetry": 0.65, "isotope": "17O", "quadrupole_coupling_size_MHz": 1.58, "highest_NQR_line_MHz": 0.443}}}, "ground_state": {"method": "r²SCAN+U", "program": "dft", "energy_above_hull_meV_per_atom": 23, "magnetic_order": "ferrimagnetic", "kind_of_order_is_decided_in_this_method": false}, "notes_on_the_results": {"notes": ["By Löwdin's projections, Co's d orbitals hold 7.24 electrons, and dxy + dx²−y² − (dxz + dyz)/2 − dz² is −0.05, with z along the axis of Vzz. These counts move charge from anions to cations, so they compare only between sites with like neighbours, and to about 0.03 electron. A positive imbalance makes Vzz more positive, but uneven p orbitals, which aren't counted, often outweigh it.", "Where the asymmetry is near 1, Vzz's sign and axis say little.", "The remaining notes are on the crystal's structure and ground state.", "The magnetic order is undecided, since the lowest states are too close to rank with confidence.", "In rougher runs, whose k-points may differ, another magnetic order lies only 0.9 meV per Co or Mn or Fe atom above the one that is given, and has a gap in r²SCAN+U that is about 0.4 eV wider.", "The electrons with a U may settle in several states, and this is the lowest that a search found in this cell."]}, "run_times": {"this_property": ["r²SCAN+U single point with electric field gradients (28 atoms, 150 k-points, spin-polarised): 38 s on 16 vCPUs (AMD EPYC).", "r²SCAN+U single point (28 atoms, 150 k-points, spin-polarised): 67 s on 16 vCPUs (AMD EPYC).", "Together these used 28 vCPU-minutes."]}}